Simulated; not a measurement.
{"formula": "Cs2RbBiF6", "space_group": "Fm-3m", "property": "surface energy and band edges", "of": {"face": "(1 1 1)", "termination": "half a plane of Rb, with Cs at 1.42 Å beneath it as cut"}, "method": {"name": "r²SCAN on a slab", "program": "dft"}, "notes": ["The cut leaves half of one plane on each side, and a face that ends in a whole plane can have very different values.", "The cut breaks 14.4 Cs–F (3.47 Å) and 7.2 Rb–F (2.65 Å) bonds per nm², for the two new faces together.", "The slab is bare and stoichiometric. A learned potential (PET-OMat) chose its cut and starting positions, from which r²SCAN relaxed it, with its middle held.", "The values leave out spin–orbit coupling.", "The remaining notes are on the crystal's structure and ground state.", "A real form can lie above another if it is made at high pressure or temperature. DFT can also misrank two forms, as r²SCAN puts rutile above anatase, and hcp Co above bcc.", "Without spin–orbit coupling, the gap in r²SCAN of a compound of Pb, Bi or Po can be far wider than the real one, as it is in PbTe and Bi₂Te₃.", "With spin–orbit coupling a gap in r²SCAN is usually too narrow, so it needn't be nearer the real one than the gap without."], "caution": "Some of these results are doubtful; see the notes after them.", "structure": {"cell": {"a": 9.813}, "sites": [["Cs", "8c", 0.25, 0.25, 0.25], ["Rb", "4a", 0, 0, 0], ["Bi", "4b", 0.5, 0.5, 0.5], ["F", "24e", 0.2703, 0, 0]], "relaxed_in": "r²SCAN", "starting_structure": "a measured one from the Crystallography Open Database", "slab": {"atoms": 60, "thickness_A": 17.0, "surface_cell": {"a": 6.94, "b": 12.02, "gamma": 90.0}}}, "values": {"surface_energy_J_per_m2": null, "ionisation_energy_eV": null, "electron_affinity_eV": null}, "ground_state": {"method": "r²SCAN", "program": "dft", "energy_above_hull_meV_per_atom": 19, "magnetic_order": "none"}, "notes_on_the_results": {"notes": ["More than 3.5 Å below the face, neighbouring atoms move 0.8 Å against each other as the slab relaxes, so it may no longer be a piece of this crystal. So its figures are unreliable, and none is given as a value.", "The remaining notes are on the crystal's structure and ground state.", "The crystal lies 19 meV per atom above another structure of this formula, one from Alexandria in space group P2_1/c."], "on_the_method": {"known_error": "None applies, since it gives no value."}}, "run_times": {"this_property": ["The learned potential PET-OMat, first guess at the structure, which DFT may not use (10 atoms): 9 s on 4 vCPUs (AMD EPYC).", "The learned potential PET-OMat, screening and relaxations of candidate slabs, 3 runs (at most 128 atoms): from 50 s (1 face) to 11 min (7 faces) on 16 vCPUs, summing to 17 min.", "r²SCAN single point, 11 runs: from 8 s (10 atoms, 45 k-points) to 55 s (50 atoms, 9 k-points, cell with vacuum) on 4 vCPUs (Intel Xeon), summing to 5.6 min.", "r²SCAN single point, 3 runs (cell with vacuum): from 12 s (50 atoms, 9 k-points) to 32 s (60 atoms, 6 k-points) on 16 vCPUs (Intel Xeon), summing to 69 s.", "r²SCAN relaxation in a fixed cell, 7 runs (cell with vacuum): from 18 s (30 atoms, 9 k-points, 4 steps) to 70 s (60 atoms, 6 k-points, 6 steps) on 16 vCPUs (Intel Xeon), summing to 4.0 min.", "r²SCAN single point with band energies, 3 runs (50 atoms, 9 k-points, cell with vacuum): from 30 s (bands at 16 k-points) to 64 s (bands at 14 k-points) on 16 vCPUs (Intel Xeon), summing to 2.2 min.", "r²SCAN single point with band energies (10 atoms, 3×3×3 k-mesh, bands at 1 k-point): 5 s on 4 vCPUs (Intel Xeon).", "HSE06 single point with band energies (10 atoms, 3×3×3 k-mesh, bands at 2 k-points): 10 s on 16 vCPUs (Intel Xeon).", "HSE06 single point, 3 runs (30 atoms, 4 k-points, cell with vacuum): 17 to 62 s each on 16 vCPUs, summing to 98 s.", "Together these used 7.3 vCPU-hours.", "These runs were for 4 cuts of its faces together."]}}